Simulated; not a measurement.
{"material": "amorphous Ta₃₈Ti₃₇Ni₂₅", "nominal_atomic_percent": {"Ni": 25.0, "Ta": 38.0, "Ti": 37.0}, "how_its_cells_were_made": "The learned potential PET-MAD-S 1.6 cooled 6 melts of about 100 atoms (starting temperature 2000 to 2500 K) at 16 to 19 K/ps, with its pressure corrected to DFT's, to 45% of their starting temperature, and then to 300 K in a few ps. VASP, in r²SCAN at one k-point, without spin, then relaxed each glass's atoms and volume at 0 K. So fast a quench leaves more disorder than a real glass has, and the composition may really crystallise or unmix.", "cells": 6, "density": {"method": "The volume that VASP's r²SCAN gave after the learned potential's quench.", "known_error": "Against 31 measured amorphous metals it was 3% high on average, and its root-mean-square error in a change was 9%.", "g_per_cm3": 10.6}, "resistivity": {"method": "Calculated by the Kubo–Greenwood formula, in r²SCAN without spin, by our plane-wave PAW DFT code, at 500 eV on a shifted 3×3×3 mesh. The formula's delta function is broadened to a half-width of 0.1 eV at 1/e of its height. The cells' conductivities are averaged over the axes and then over the cells. The structure is VASP's relaxed one, with no thermal motion, so the temperature enters only by the Fermi function. Spin–orbit coupling, localisation beyond the cell, and a real sample's impurities, voids and surfaces are left out.", "known_error": "It narrowly missed our bar on 93 measured amorphous metals with under 40% of Mn, Fe and Co. It was about 10% low on average, and the root-mean-square error of the logarithm was 26% (32% among films), against 53% for one constant. By a split made afterwards, the 71 that are based on transition metals give 21% against 28%, with 83% of clearly different pairs in the right order, where our bar is 85%. All ten that measure over 300 µΩ cm came out at 0.4 to 0.7 of that. Only one of the 93 held nitrogen, and none was a boride or phosphide of an early transition metal.", "numerical_tests": "In tests on other cells, a 4×4×4 mesh moved seven resistivities by −2 to +7%. In PBEsol, 200 atoms moved three glasses' by about 1%, and raised a better conductor's by 19%. Our own sum on VASP's matrix elements agreed within 3% in three cells, in r²SCAN and PBEsol.", "cautions": ["Some of these results are doubtful; see the notes after them."], "at_300_k_microohm_cm": 165.0, "its_standard_error_over_the_cells": 3.0, "by_cell_microohm_cm": {"1": 167.0, "2": 175.0, "3": 155.0, "4": 165.0, "5": 169.0, "6": 158.0}, "at_other_broadenings_microohm_cm": {"0.05 eV": 166.0, "0.2 eV": 159.0, "0.4 eV": 150.0}, "notes_on_the_results": {"cautions": ["In cell 6, the program found no broadening at which the conductivity is level at 300 K.", "Among the checked alloys that were calculated at 100 to 200 µΩ cm, one constant did as well as this method (22%), so a small difference from another such alloy may not be real."]}}, "thermal_conductivity": {"method": "The electrons' part is from the same Kubo–Greenwood sums, in r²SCAN without spin, by our plane-wave PAW DFT code. The vibrations' part is by the harmonic theory of Allen and Feldman, in r²SCAN without spin, by our plane-wave PAW DFT code. That relaxed the atoms of cells 1 and 2 again, and found the force constants by perturbation theory, at 500 eV and Γ with the levels smeared by 0.2 eV. They were interpolated to 4×4×4 wavevectors, and the theory's delta function was given a standard deviation of 0.52 meV. The structure is frozen at every temperature. Anharmonicity and the long free paths of sound waves are left out.", "known_error": "It failed our check on 17 totals from laboratories, with a root-mean-square error of the logarithm of 44%, against 42% for a guess from one resistivity for all. Without one paper's three Fe–Sn films, whose values are indirect, those are 27 and 39%. By a split made afterwards, the seven non-magnetic ones, all bulk glasses of Zr or Pd, give 9 and 15%, but are too few to judge by. The electrons' part has the resistivity's error. In five non-magnetic glasses the vibrations' part was 0.4 to 0.8 of what the measured total leaves after the Wiedemann–Franz law. Only room temperature was compared.", "total_at_300_k_w_per_m_k": 4.99, "electrons_part_at_300_k_w_per_m_k": 4.48, "their_lorenz_number_v2_per_k2": 2.46e-08, "vibrations_part_at_300_k_w_per_m_k": 0.51, "total_by_temperature_w_per_m_k": {"100 K": 1.89, "150 K": 2.69, "200 K": 3.46, "250 K": 4.22, "300 K": 4.99, "400 K": 6.54, "500 K": 8.12, "600 K": 9.72}}, "thermopower": {"method": "The same Kubo–Greenwood sums, in r²SCAN without spin, by our plane-wave PAW DFT code.", "known_error": "It isn't converged in the mesh or the broadening, and halving or doubling that flipped its sign in about a third of 270 alloys. In three papers' nine glasses, eight of them based on Ca or Ga, its sign was right, and its root-mean-square error was 4 µV/K, against 6 for guessing zero. It didn't follow their changes with composition.", "at_300_k_microvolt_per_k": 3.7, "its_standard_error_over_the_cells": 0.9, "at_other_broadenings_microvolt_per_k": {"0.05 eV": 4.3, "0.2 eV": 2.7}}, "density_of_states": {"method": "Our sums over the same levels, in r²SCAN without spin, by our plane-wave PAW DFT code, each broadened by exp(−x²/s²) with s = 0.15 eV, and counting both spins.", "known_error": "It wasn't checked against measurements. A measured Sommerfeld coefficient is larger than the bare one, by the electrons' coupling to vibrations and spins.", "at_the_fermi_level_per_ev_and_atom": 0.96, "bare_sommerfeld_coefficient_mj_per_k2_and_mole_of_atoms": 2.3, "by_depth_below_the_fermi_level_per_ev_and_atom": {"0.5 eV": 1.15, "1 eV": 1.23, "1.5 eV": 1.21, "2 eV": 1.39, "2.5 eV": 1.52, "3 eV": 1.47, "3.5 eV": 1.16, "4 eV": 0.89, "4.5 eV": 0.4, "5 eV": 0.22, "5.5 eV": 0.17, "6 eV": 0.14, "6.5 eV": 0.1, "7 eV": 0.09, "7.5 eV": 0.05, "8 eV": 0.03}}, "thermodynamics": {"method": "Our harmonic sums over the modes of cells 1 and 2, in r²SCAN without spin, by our plane-wave PAW DFT code, at constant volume and with no part for electrons or spins.", "known_error": "They weren't checked against measurements. They leave out anharmonicity, expansion, the glass transition and the configurational entropy.", "heat_capacity_j_per_g_k": {"100 K": 0.16, "150 K": 0.199, "200 K": 0.217, "250 K": 0.227, "300 K": 0.233, "400 K": 0.239, "500 K": 0.241, "600 K": 0.243}, "vibrational_entropy_at_300_k_j_per_k_and_mole_of_atoms": 35.0, "zero_point_energy_mev_per_atom": 30.0}, "run_times": ["r²SCAN ground state and Kubo–Greenwood sums in our DFT code, 6 runs (100 atoms): 300 to 408 s each on 16 vCPUs (AMD EPYC).", "r²SCAN relaxation, perturbation theory and Allen–Feldman sums in our DFT code, 2 runs (100 atoms): 806 to 946 s each on 16 vCPUs (AMD EPYC)."]}